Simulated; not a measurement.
{"property": "capture of carriers at a defect's level", "host": "α-Al₂O₃", "formula": "Al2O3", "space_group": "R-3c", "defect": "C on a site of O next to Ge on a site of Al", "symbol": "C_O–Ge_Al", "level": "(-2/-3)", "method": "Every value is calculated by DFT, and not measured, in our plane-wave PAW DFT code. Each is under its method's name: the screened hybrid HSE06; DD-r²SCAN, which is r²SCAN with a share of 1/ε∞ = 0.322 of unscreened exact exchange; the middle-range hybrid HISS; or plain r²SCAN, whose gap is too narrow. The cell has 190 sites, on r²SCAN's lattice, with one mean-value k-point and smooth cutoffs centred on 510 eV (HSE06 and HISS) and 540 eV (DD-r²SCAN and r²SCAN). Each charge's start came from a search of many sites, shapes and spins in r²SCAN and HSE06, on an earlier build. HSE06 relaxed those starts. To find two states that a downhill path joins, one charge's structure is then given the other charge and relaxed. Each method relaxed both states at those spins, and followed each along the line through the minima, with closed shells kept unpolarised. Lower electronic states were searched for at both minima's structures, and not at the other points. The points take a looser SCF tolerance than the default, which moved a test's energy by under 0.2 meV. Where the carrier leaves its orbital on the defect, the difference of the two curves is extended as a straight line. Levels have Kumagai and Oba's correction (Phys. Rev. B 89, 195205), and count from that method's own band edges. The ions beyond the cell are added, as a second vibration that a point charge displaces, to the relaxation energies, Huang–Rhys factors, light, barriers and cross-sections. Cross-sections follow Alkauskas, Yan and Van de Walle (Phys. Rev. B 90, 075202), on each method's anharmonic curves. All take HSE06's electron–phonon coupling with the bands within 26 meV of the edge, uncorrected for the cell's charge, and a point charge's Sommerfeld factor at HSE06's harmonic mean mass. That analysis is by our own code. There is no spin–orbit coupling, dispersion term, vibrational entropy or narrowing of the gap by vibrations.", "lab_check": {"result": "This kind missed most of the marks that were set before it was compared with measurements. Only its levels passed. The figures are HSE06's, mostly for Si, Ge and GaN, and no gate oxide or silicon nitride was checked.", "levels": "Passed in HSE06 and DD-r²SCAN, and missed in the other two. 55 of 57 were found, and missed by 0.13 eV on average (10% of the gap), and by up to 0.67. DD-r²SCAN's missed by 0.13, HISS's by 0.18 and r²SCAN's by 0.28. Differences within a host missed by 0.14 eV, which is 90% of their mean size, though those over 0.2 eV had the right sign in 93% of pairs. The only three in oxides (Ga₂O₃ and ZnO) were all about 0.4 eV too shallow (34 to 71% of their depth). HSE06's gaps of GaN and AlN are 8% too narrow, and the other hybrids' 5 to 16% too wide. Oxides' gaps may be further off.", "relaxation_energies": "Missed. 20 were too large by 0.17 eV on average (53% of the measured mean), as an offset and not a factor, and the other hybrids' were larger still. In GaN about 0.07 eV of that comes from how the measured ones are defined. Changes within a host were good to 28%, and those over 0.1 eV had the right sign in 96% of pairs. Ten phonon energies were 37% too low, largely as they leave out the ions beyond the cell.", "light": "Missed. All 16 energies were too low, by 0.45 eV on average (17%; DD-r²SCAN's missed by 12% and HISS's by 11%) and by up to 1.3 in ZnO, though changes over 0.2 eV within a host all had the right sign. Ten widths in GaN were within 11% on average, but their order was unreliable.", "cross_sections": "Missed badly. 30 of 44 got a value. The 16 that release under three times their relaxation energy were off by a median factor of 10, and by up to 10⁵. The other 14 were off by a median factor of about 6,000, and by up to 10¹⁰ or more, nearly all too low, as were all 7 at attractive centres.", "barriers": "Missed. The cross-sections' own had a value for only 11, which missed by 0.02 eV on average, or as much as their size. Of the 16 classical barriers on the curves, 8 were under 0.1 eV, and the rest were 0.12 to 2.3 eV. So a high barrier or a small cross-section here doesn't show that the real capture is slow."}, "known_error": "A random sample, of 69 levels of 25 defects, was repeated in HSE06 in a cell about twice as large, at one k-point. In gaps over 2 eV the levels moved by 0.3% of the gap on average, the relaxation energies by 1.5% of their mean and the barriers by 5% of theirs. In narrower gaps those were 1.3%, 7% and 27%, the last mostly in a few cases. Cross-sections typically moved under twofold, but at worst by over 10⁵ (in Ge). By the later, fuller set of those repeats, about one in nine distances between the minima, and one in seven Huang–Rhys factors, moved by 10% or more. Searching 26 crossings in all coordinates changed their barriers by about 20% of their mean, and lowered 5 by over 0.1 eV. In a small cell, VASP's HSE06 repeated 172 sums of the two relaxation energies to 0.3% of their mean in the wider gaps, and to 0.5% in the narrower. In one more it ended in another electronic state, and was 55% higher. A barrier that rests on an extended curve is rough. Searching 61 defects again, with three times the random moves, found a lower state at 7 of their 183 stable charges (4%).", "definitions": "Q is the mass-weighted distance along the straight line from the higher charge's minimum (x = 0) to the lower's (x = 1). A charge's relaxation energy is its energy at the other's structure above its own minimum. Its phonon energy is from the cell's curvature along Q about that minimum, and its Huang–Rhys factor counts the phonons in its relaxation. A barrier on the curves is the least classical energy at which the two states meet, with the carrier at its band's edge. Tunnelling or a crossing off the line can make a real activation energy far lower, and a repulsive centre's field adds to it. Marcus's is (released − λ)²/4λ, for the mean relaxation energy λ, where the two are within twofold. A capture is inverted if it releases more than the final charge's relaxation energy. Light's energies are vertical ones, between the level and that band's edge. They're given where they lie in the gap and both charges keep the carrier on the defect, and don't show that it glows. A width is at half height, for a Gaussian. It takes one vibration along the line for all those in the cell, and so is narrower than they would give wherever soft and stiff ones both take part. A cross-section is for direct capture by many phonons alone, into one final structure, and is the coefficient over √(3kT/m), with the density-of-states mass. It leaves out capture through excited or hydrogen-like states, other vibrations, Auger capture and light, so a real one can be far larger. The carrier is taken to be in its band, though many oxides trap holes by themselves. A host's atom between the sites, with an empty site beside it, has sometimes just swung aside by about 1 Å, with its bonds whole. A small v is a vacancy.", "notes_with_values_in_HSE06_unless_they_name_another_method": ["Some of these results are doubtful; see the notes after them."], "band_gap_eV": {"HSE06": 8.11, "DD-r²SCAN": 10.15, "HISS": 9.45, "r²SCAN": 7.15}, "level_above_valence_band_eV": {"HSE06": 6.25, "DD-r²SCAN": 7.41, "HISS": 6.92, "r²SCAN": 5.52}, "distance_between_the_minima_u½Å": {"HSE06": 1.95, "DD-r²SCAN": 1.92, "HISS": 1.95, "r²SCAN": 1.91}, "longest_move_of_an_atom_Å": {"HSE06": 0.23, "DD-r²SCAN": 0.23, "HISS": 0.23, "r²SCAN": 0.22}, "part_of_each_relaxation_energy_from_ions_beyond_the_cell_eV": 0.39, "states": [{"charge": -2, "net_spin_μB": 1, "structure_in_HSE06": "One C lies on a 4-fold site of O, with 4 Al at 1.92 to 2.05 Å and 1 Ge at 1.96 Å. One Ge lies between the sites, with 3 O at 1.88 to 2.21 Å and 1 C at 1.96 Å. A 6-fold site of Al is empty, 3.23 Å from the C and 1.36 Å from the Ge. Those two atoms are 1.96 Å apart.", "relaxation_energy_eV": {"HSE06": 1.42, "DD-r²SCAN": 1.51, "HISS": 1.52, "r²SCAN": 1.37}, "phonon_energy_meV": {"HSE06": 49, "DD-r²SCAN": 52, "HISS": 51, "r²SCAN": 49}, "Huang_Rhys_factor": {"HSE06": 25.0, "DD-r²SCAN": 25.0, "HISS": 26.0, "r²SCAN": 24.0}}, {"charge": -3, "net_spin_μB": 0, "structure_in_HSE06": "One C lies on a 4-fold site of O, with 4 Al at 1.90 to 2.02 Å and 1 Ge at 2.08 Å. One Ge lies between the sites, with 3 O at 1.97 to 2.40 Å and 1 C at 2.08 Å. A 6-fold site of Al is empty, 3.23 Å from the C and 1.22 Å from the Ge. Those two atoms are 2.08 Å apart.", "relaxation_energy_eV": {"HSE06": 1.54, "DD-r²SCAN": 1.63, "HISS": 1.67, "r²SCAN": 1.48}, "phonon_energy_meV": {"HSE06": 50, "DD-r²SCAN": 52, "HISS": 52, "r²SCAN": 49}, "Huang_Rhys_factor": {"HSE06": 27.0, "DD-r²SCAN": 27.0, "HISS": 28.0, "r²SCAN": 26.0}}], "electron_capture": {"reaction": "C_O–Ge_Al(-2) + e⁻ → C_O–Ge_Al(-3)", "centre": "repulsive", "energy_released_eV": {"HSE06": 1.87, "DD-r²SCAN": 2.73, "HISS": 2.52, "r²SCAN": 1.63}, "barrier_on_the_curves_eV": {"HSE06": 0.02, "r²SCAN": 0.0}, "Marcus's_barrier_eV": {"HSE06": 0.02, "DD-r²SCAN": 0.22, "HISS": 0.14, "r²SCAN": 0.01}, "emitted_light_eV": {"HSE06": 0.32, "DD-r²SCAN": 1.1, "HISS": 0.86, "r²SCAN": 0.15}, "its_width_at_0_K_eV": {"DD-r²SCAN": 0.78}, "absorbed_light_that_frees_the_carrier_eV": {"HSE06": 3.29, "DD-r²SCAN": 4.24, "HISS": 4.05, "r²SCAN": 3.01}, "direct_multiphonon_cross_section_at_300_K_cm²": {"HSE06": 5.8e-18, "DD-r²SCAN": 2e-19, "HISS": 8.5e-19, "r²SCAN": 7.5e-18}, "its_range_among_the_hybrids_in_decades": 1.5, "in_HSE06": {"coupling_eV_per_u½Å": 0.098, "coupling_taken_at": "C_O–Ge_Al(-3)", "Sommerfeld_factor_at_300_K": 0.00023, "coefficient_at_300_K_cm³_per_s": 1.1e-10, "cross_section_cm²": {"150 K": 4.4e-19, "450 K": 1.8e-17}, "its_activation_energy_near_300_K_eV": 0.08}}, "hole_capture": {"reaction": "C_O–Ge_Al(-3) + h⁺ → C_O–Ge_Al(-2)", "centre": "attractive", "energy_released_eV": {"HSE06": 6.25, "DD-r²SCAN": 7.41, "HISS": 6.92, "r²SCAN": 5.52}, "barrier_rests_on_an_extended_curve_in": "HSE06, DD-r²SCAN, HISS and r²SCAN", "barrier_on_the_curves_eV": {"HSE06": "over 2.5", "DD-r²SCAN": "over 2.5", "HISS": "over 2.5", "r²SCAN": "over 2.5"}, "Marcus's_barrier_eV": {"HSE06": "over 2.5", "DD-r²SCAN": "over 2.5", "HISS": "over 2.5", "r²SCAN": "over 2.5"}, "emitted_light_eV": {"HSE06": 4.82, "DD-r²SCAN": 5.91, "HISS": 5.4, "r²SCAN": 4.14}, "its_width_at_0_K_eV": {"HSE06": 0.69, "DD-r²SCAN": 0.72, "HISS": 0.72, "r²SCAN": 0.68}, "absorbed_light_that_frees_the_carrier_eV": {"HSE06": 7.79, "DD-r²SCAN": 9.05, "HISS": 8.59, "r²SCAN": 7.0}, "doubts_on_the_cross_section": "In HSE06 the capture releases over three times its relaxation energy, where one vibration gives far too little, and other routes usually take over. The coupling along the line is very weak, as it is where symmetry forbids it, so other vibrations, or a band just past the edge, may carry the capture. An attractive centre often captures much faster through its hydrogen-like states.", "direct_multiphonon_cross_section_at_300_K_cm²": {"HSE06": "under 1e-24", "DD-r²SCAN": "under 1e-24", "HISS": "under 1e-24", "r²SCAN": "under 1e-24"}, "in_HSE06": {"coupling_eV_per_u½Å": 0.0022, "coupling_taken_at": "C_O–Ge_Al(-2)", "Sommerfeld_factor_at_300_K": 46.0}}, "agreement_between_methods": {"the_level_lies": {"in the gap's upper half": "HSE06, DD-r²SCAN, HISS and r²SCAN"}, "the_lower_barrier_on_the_curves_is": {"the electron's": "HSE06, DD-r²SCAN, HISS and r²SCAN"}, "the_electron's_capture_is": {"inverted": "HSE06, DD-r²SCAN, HISS and r²SCAN"}, "the_hole's_capture_is": {"inverted": "HSE06, DD-r²SCAN, HISS and r²SCAN"}, "range_of_λ_among_the_hybrids_as_percent_of_its_mean": 7}, "atoms_in_HSE06": {"orbital_that_takes_the_carrier": "By Löwdin's projections at x = 0.5 and one k-point, which can make like atoms differ, it has 47% on Ge1 (mostly s), 14% on O3 (mostly p), 12% on C1 (mostly p), 7% on O1 (mostly p) and 7% on O2 (mostly p), and 1% on the half of the atoms that is furthest from the defect.", "bonds_and_near_distances_that_change_most_Å_from_-2_to_-3": ["O3–Ge1 2.211 → 2.401", "C1–Ge1 1.955 → 2.082", "O1–Ge1 1.882 → 1.984", "O2–Ge1 1.883 → 1.972", "Al2–O1 1.993 → 1.912", "Al5–O3 1.882 → 1.813"], "columns": "atom | place at x = 0, in Å from the defect's middle | move to x = 1, in Å | moments at x = 0 and 1, in μB | Bader charges likewise", "nearest_atoms": ["C1 | 0.42 -0.83 1.45 | -0.01 -0.03 -0.01 | 0.09 0.00 | -2.66 -2.79", "Ge1 | -0.15 0.28 -0.06 | -0.02 0.01 -0.14 | 0.38 0.00 | 1.65 1.21", "O1 | 1.65 0.47 -0.60 | 0.13 -0.04 0.02 | 0.09 0.00 | -1.60 -1.66", "O2 | -1.33 -1.08 -0.59 | -0.06 -0.13 0.01 | 0.09 0.00 | -1.60 -1.66", "Al1 | -0.27 0.57 2.56 | 0.00 0.00 -0.07 | 0.01 0.00 | 2.55 2.54", "Al2 | 2.23 -0.82 0.80 | -0.01 0.01 0.00 | 0.01 0.00 | 2.54 2.54", "Al3 | -0.20 -2.32 0.29 | 0.00 0.01 0.00 | 0.01 0.00 | 2.56 2.56", "Al4 | -0.31 -2.12 2.87 | 0.01 0.01 -0.01 | 0.01 0.00 | 2.56 2.55", "O3 | -1.10 2.23 -0.49 | -0.11 0.20 -0.03 | 0.18 0.00 | -1.63 -1.71", "O4 | 0.50 1.88 -2.81 | 0.00 0.00 0.00 | 0.00 0.00 | -1.71 -1.71", "O5 | -1.82 0.54 -2.81 | 0.00 -0.01 0.00 | 0.00 0.00 | -1.71 -1.71", "O6 | 0.51 -0.80 -2.81 | 0.01 -0.01 0.00 | 0.00 0.00 | -1.71 -1.71", "Al5 | -0.26 3.18 -1.88 | -0.01 0.00 0.00 | 0.01 0.00 | 2.59 2.59"]}, "curves_in_HSE06": {"columns": "x | Q in u½Å | the cell's energy in eV above its own minimum, of C_O–Ge_Al(-2) | of C_O–Ge_Al(-3). Brackets mark a point that the curve leaves out, as one charge's electrons are changing their state there or before it, and a dash one that wasn't obtained.", "points": ["-1.58 | -3.08 | 2.500 | –", "-1.13 | -2.20 | 1.381 | (4.354)", "-0.74 | -1.43 | 0.598 | (3.228)", "-0.36 | -0.70 | 0.144 | 2.093", "0.00 | 0.00 | 0.000 | 1.150", "0.25 | 0.49 | 0.067 | 0.647", "0.50 | 0.97 | 0.267 | 0.286", "0.75 | 1.46 | 0.590 | 0.071", "1.00 | 1.95 | 1.030 | 0.000", "1.35 | 2.63 | 1.819 | 0.135", "1.74 | 3.39 | 2.904 | 0.590", "2.15 | 4.19 | 4.235 | 1.387", "2.60 | 5.05 | (5.860) | 2.584"]}, "host_crystal": {"primitive_cell_Å": ["-4.7596 0.0000 0.0000", "2.3798 -4.1219 0.0000", "-2.3798 1.3740 4.3321"], "supercell_matrix": [[-2, -3, -1], [0, 2, -1], [3, 0, -1]], "nearest_image_Å": 12.7, "means_over_directions_in_r²SCAN": {"optical_permittivity": 3.1, "static_permittivity": 10.1, "mean_longitudinal_optical_phonon_meV": 108}, "masses_of_one_band_and_valley_in_HSE06": {"electron": {"density_of_states": 0.38, "harmonic_mean": 0.38}, "hole": {"density_of_states": 2.1, "harmonic_mean": 0.9}}}, "notes_on_the_results": {"notes_with_values_in_HSE06_unless_they_name_another_method": ["This C_O–Ge_Al(-2) lies 0.40 eV above the lowest that was found at that charge, and so is metastable. The level between the two charges' lowest states is at 6.64 eV from the valence band's edge.", "In C_O–Ge_Al(-2), Ge has left its site.", "C_O–Ge_Al(-2) is never the lowest charge (a negative U), by at least 0.20 eV: -1 and -3 are equal at 6.84 eV from the valence band's edge.", "In C_O–Ge_Al(-3), Ge has left its site."]}, "run_times": ["HSE06 relaxation and search for lower electronic states in our DFT code, 4 runs (190 atoms): 20 to 22 s each on one H100.", "HSE06 in our DFT code: both charges' relaxations, the points of both curves, and the searches for lower electronic states (190 atoms): 146 s on one H100.", "HSE06 relaxation of the perfect supercell, and band edges in the primitive cell, in our DFT code (190 atoms): 22 s on one H200.", "HSE06 electron–phonon couplings with the band edges in our DFT code (190 atoms): 111 s on one H100.", "DD-r²SCAN in our DFT code: both charges' relaxations, the points of both curves, and the searches for lower electronic states (190 atoms): 231 s on one H100.", "DD-r²SCAN relaxation of the perfect supercell, and band edges in the primitive cell, in our DFT code (190 atoms): 14 s on one H200.", "HISS in our DFT code: both charges' relaxations, the points of both curves, and the searches for lower electronic states (190 atoms): 206 s on one H100.", "HISS relaxation of the perfect supercell, and band edges in the primitive cell, in our DFT code (190 atoms): 28 s on one H200.", "r²SCAN in our DFT code: both charges' relaxations, the points of both curves, and the searches for lower electronic states (190 atoms): 626 s on 32 vCPUs (Intel Xeon 6975P-C).", "r²SCAN relaxation of the perfect supercell, and band edges in the primitive cell, in our DFT code (190 atoms): 12 s on 32 vCPUs (AMD EPYC)."]}